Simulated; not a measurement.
{"formula": "Os4Al13", "space_group": "C2/m", "property": "plasma frequency and Fermi velocity", "method": {"name": "r²SCAN", "program": "The DFT code and BoltzTraP2 26.3.1", "known_error": "In our tests on 28 metals, its plasma frequencies missed the measured ones by 13% in the median and were mostly too high, most of all in the magnets Fe and FeSn, at 1.7 and 2.6 times the measured."}, "notes": ["BoltzTraP2 interpolated the bands from 262 irreducible k-points. The sums over the Fermi surface are at 300 K, without spin–orbit coupling. The plasma frequency is Drude's, unscreened. All electrons are taken to have one mean free path λ, which isn't calculated. Correlations that make electrons heavier are left out."], "values": {"plasma_frequency_eV": 3.08, "rms_fermi_velocity_1e5_m_per_s": 4.46, "resistivity_times_mean_free_path_1e-16_ohm_m2": 25.2, "lowest_plasma_frequency_eV": 1.76, "highest_plasma_frequency_eV": 4.6, "resistivity_times_mean_free_path_along_best_axis_1e-16_ohm_m2": 12.5, "resistivity_times_mean_free_path_along_worst_axis_1e-16_ohm_m2": 58.6}, "structure": {"cell": {"a": 17.587, "b": 4.21, "c": 7.801, "beta": 115.99}, "sites": [["Os", "4i", 0.2054, 0, 0.7079], ["Os", "4i", 0.4906, 0, 0.1947], ["Al", "2a", 0, 0, 0], ["Al", "4i", 0.0869, 0, 0.7957], ["Al", "4i", 0.0885, 0, 0.3655], ["Al", "4i", 0.241, 0, 0.3831], ["Al", "4i", 0.2948, 0, 0.0829], ["Al", "4i", 0.3701, 0, 0.8414], ["Al", "4i", 0.4145, 0, 0.4321]], "relaxed_in": "r²SCAN", "starting_structure": "a calculated one from the Materials Project"}, "ground_state": {"method": "r²SCAN", "program": "dft", "energy_above_hull_meV_per_atom": 0, "magnetic_order": "none"}, "notes_on_the_results": {"notes": ["The plasma frequency is 4.60 eV along b, 2.05 along c and 1.76 normal to the bc plane, with a root mean square of 3.08. On their own k-mesh, these sums have 0.28 states per eV and atom at the Fermi level.", "The resistivity times λ is 12.5 × 10⁻¹⁶ Ω m² along b, 45.7 at 10° from the normal to the ab plane and 58.6 at 10° from a, with a harmonic mean of 25.2."]}, "run_times": {"this_property": ["r²SCAN single point with band energies, 3 runs (17 atoms, 200 k-points): from 12 s (bands at 85 k-points) to 18 s (bands at 320 k-points) on 16 vCPUs (AMD EPYC), summing to 47 s.", "BoltzTraP2, band interpolation and Boltzmann transport, 2 runs (17 atoms, 6 bands): 3 s (85 irreducible k-points) and 3 s (262 irreducible k-points) on 4 vCPUs (AMD EPYC).", "Together these used 13 vCPU-minutes."]}}